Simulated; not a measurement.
{"formula": "Sc4Ni7Ge6", "space_group": "Im-3m", "property": "relaxed structure and formation energy", "method": {"name": "r²SCAN", "program": "dft", "known_error": "On alloys and other crystals with few anions or none in our tests, it missed measured formation enthalpies by 0.05 eV per atom and volumes by 1.5% on average. Its competing phases and elements may have used any of our builds. Put on one zero, their energies agreed within 0.13 meV per atom in nine of ten, but about one magnetic run in fifty ended in another state."}, "notes": ["A learned potential took the relaxation's first steps, and DFT finished it. No distortion of lower symmetry was looked for, except any that an order of spins or orbitals brings, so the crystal may be unstable against one.", "The hull is built from a list of measured and predicted phases of these elements, in the same method. Most of those were relaxed by a learned potential and then loosely by DFT, which in a few left the potential's cell as it was.", "In our tests the cohesive energies of 22 transition metals missed by 0.4 eV per atom on average, and a compound carries its elements' errors in proportion.", "The states at the Fermi level are averaged over about 0.1 eV.", "A label such as Ni1 counts that element's sites, in the structure's order.", "The formation energy is relative to hcp Sc (ferromagnetic in r²SCAN, unlike the real metal; the moments lower that metal by about 40 meV per Sc atom), ferromagnetic fcc Ni and diamond Ge.", "Our list of phases has no other structure of this formula, so none was compared."], "values": {"formation_energy_eV_per_atom": -0.671, "energy_above_hull_meV_per_atom": 26, "cohesive_energy_eV_per_atom": 4.9, "band_gap_eV": 0.0, "states_at_fermi_level_per_eV_per_atom": 0.67, "unenhanced_sommerfeld_coefficient_mJ_per_K2_per_mol_of_atoms": 1.58, "density_g_per_cm3": 7.0, "volume_Å3_per_atom": 14.32, "magnetic_order": "none", "dimensions_of_bonding": 3, "is_polar": false, "nearest_neighbours_Å": {"Ni–Ge": 2.43, "Sc–Ni": 2.78}, "neighbours": {"Sc": "6 Ni at 2.78 Å and 6 Ge at 2.83 Å [distorted cuboctahedron]", "Ni1": "6 Ge at 2.51 Å [octahedron]", "Ni2": "4 Ge at 2.43 Å, 4 Ni at 2.78 Å and 4 Sc at 2.78 Å [distorted cuboctahedron]", "Ge": "5 Ni (4 at 2.43 and 1 at 2.51 Å), 4 Sc at 2.83 Å and 1 Ge at 2.84 Å"}, "shortest_distances_of_other_pairs_Å": {"Sc–Sc": 3.93}, "lowest_mixture_of_other_formulas": [{"formula": "Sc3Ni4Ge4", "space_group": "Immm", "share_of_atoms": 0.732, "formation_energy_eV_per_atom": -0.764, "structure_is_from": "the Materials Project"}, {"formula": "Sc2Ni12Ge7", "space_group": "P-6", "share_of_atoms": 0.134, "formation_energy_eV_per_atom": -0.451, "structure_is_from": "Alexandria"}, {"formula": "Sc6Ni18Ge11", "space_group": "Immm", "share_of_atoms": 0.134, "formation_energy_eV_per_atom": -0.58, "structure_is_from": "the Materials Project"}], "energy_above_that_mixture_meV_per_atom": 26}, "structure": {"cell": {"a": 7.867}, "sites": [["Sc", "8c", 0.25, 0.25, 0.25], ["Ni", "2a", 0, 0, 0], ["Ni", "12d", 0.25, 0, 0.5], ["Ge", "12e", 0.3196, 0, 0]], "relaxed_in": "r²SCAN", "before_relaxation": {"source": "a guess, made by putting other elements into another crystal's structure, and relaxing or resizing it with learned potentials", "space_group": "Im-3m", "cell": {"a": 7.871}, "sites": [["Sc", "8c", 0.25, 0.25, 0.25], ["Ni", "2a", 0, 0, 0], ["Ni", "12d", 0.25, 0, 0.5], ["Ge", "12e", 0.3202, 0, 0]]}}, "notes_on_the_results": {"notes": ["The relaxed crystal is itself among the listed phases, one built by analogy with a form of Sc₄Co₇Ge₆.", "No lower state came from starting with parallel or opposed spins."]}, "run_times": {"relaxation_and_ground_state": ["The learned potential PET-OMat, first guess at the structure, which DFT may not use (17 atoms): 7 s on 4 vCPUs (AMD EPYC).", "r²SCAN single point, 10 runs (17 atoms): from 8 s (5×5×5 k-mesh, light settings) to 35 s (5×5×5 k-mesh, spin-polarised, light settings) on 4 vCPUs (AMD EPYC), summing to 2.7 min.", "r²SCAN single point, 2 runs (spin-polarised, light settings): 13 s (34 atoms, 108 k-points) and 19 s (17 atoms, 5×5×5 k-mesh) on 16 vCPUs (AMD EPYC).", "r²SCAN relaxation (17 atoms, 6×6×6 k-mesh, 4 steps): 7 s on 16 vCPUs (AMD EPYC).", "r²SCAN single point with band energies (17 atoms, 6×6×6 k-mesh, bands at 50 k-points): 8 s on 16 vCPUs (AMD EPYC).", "Together these used 24 vCPU-minutes."]}}